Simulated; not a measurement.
{"formula": "LiI", "space_group": "Fm-3m", "property": "the optical frequencies, with the atoms that move in each", "method": {"name": "lattice dynamics at Γ, starting from the crystal as relaxed in BEEF-vdW", "program": "VASP 6.6.1", "run_in": "BEEF-vdW", "as_run": ["VASP calculated the vibrations at Γ from displacements in BEEF-vdW, for the relaxed crystal."], "in_general": "The harmonic frequencies at the zone centre of the primitive cell are calculated in the ground state's own method and magnetic order, for a metal or an insulator. They leave out the longitudinal shift, anharmonicity and the rest of the zone, so they can't show that a crystal is stable. Against 15 or more crystals' measurements, r²SCAN's and HSE06's highest frequency was typically 2 or 3% off, more if soft. Our DFT code gives the force constants, or VASP the forces on displaced atoms, from which our own scripts take them. The scripts impose the crystal's symmetry and the acoustic sum rule, and find the modes."}, "notes": ["VASP calculated the vibrations at Γ from displacements in BEEF-vdW, for the relaxed crystal."], "structure": {"cell": {"a": 6.046}, "sites": [["Li", "4a", 0, 0, 0], ["I", "4b", 0.5, 0.5, 0.5]], "relaxed_in": "BEEF-vdW", "starting_structure": "a measured one from the Crystallography Open Database"}, "values": {"lowest_optical_vibration_at_Γ_in_cm⁻¹": 108, "highest_vibration_at_Γ_without_the_longitudinal_shift_in_cm⁻¹": 108}, "notes_on_the_results": {"notes": ["Optical vibrations at Γ in cm⁻¹: 108 (×3). Its kinetic energy is 95% Li. In a polar crystal these are the transverse frequencies.", "Each element's frequency in cm⁻¹, if one of its atoms moved in every primitive cell, all in step, with the other atoms held, as a root mean square over sites and directions: Li 106 and I 25. The root mean square of all the frequencies at Γ, with the three acoustic ones as zero, is 77 cm⁻¹."]}, "run_times": {"this_calculation": ["VASP, BEEF-vdW forces in one displaced cell for Γ phonons, 4 runs (2 atoms, 6×6×6 k-mesh): 16 to 24 s each on 16 vCPUs, summing to 78 s."]}}